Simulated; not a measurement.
{"formula": "Sr2Ir2AlSi", "space_group": "P4mm", "property": "relaxed structure and formation energy", "method": {"name": "r²SCAN", "program": "our DFT code", "known_error": "On alloys and other crystals with few anions or none in our tests, it missed measured formation enthalpies by 0.05 eV per atom and volumes by 1.5% on average. Its competing phases and elements may have used any of our builds. Put on one zero, their energies agreed within 0.13 meV per atom in nine of ten, but about one magnetic run in fifty ended in another state."}, "notes": ["A learned potential took the relaxation's first steps, and DFT finished it. No distortion of lower symmetry was looked for, except any that an order of spins or orbitals brings, so the crystal may be unstable against one.", "The values with spin–orbit coupling rest on a further run, with no atom moved. All the others leave it out. In our tests on six compounds, our DFT code and VASP differed by 0.01 eV per atom on average in the coupling's effect on the formation energy.", "The hull is built from a list of measured and predicted phases of these elements, in the same method. Most of those were relaxed by a learned potential and then loosely by DFT, which in a few left the potential's cell as it was.", "In our tests the cohesive energies of 22 transition metals missed by 0.4 eV per atom on average, and a compound carries its elements' errors in proportion.", "The states at the Fermi level are averaged over about 0.1 eV.", "A label such as Sr1 counts that element's sites, in the structure's order.", "The formation energy is relative to fcc Sr (ferromagnetic in r²SCAN, unlike the real metal; the moments lower that metal by about 8 meV per Sr atom), fcc Ir, fcc Al and diamond Si.", "Our list of phases has no other structure of this formula, so none was compared."], "values": {"formation_energy_eV_per_atom": -0.731, "energy_above_hull_meV_per_atom": 27, "cohesive_energy_eV_per_atom": 5.08, "band_gap_eV": 0.0, "states_at_fermi_level_per_eV_per_atom": 0.45, "unenhanced_sommerfeld_coefficient_mJ_per_K2_per_mol_of_atoms": 1.07, "density_g_per_cm3": 7.17, "volume_Å3_per_atom": 23.72, "magnetic_order": "none", "formation_energy_with_spin_orbit_eV_per_atom": -0.713, "band_gap_with_spin_orbit_eV": 0.0, "states_at_fermi_level_with_spin_orbit_per_eV_per_atom": 0.46, "dimensions_of_bonding": 3, "is_polar": true, "nearest_neighbours_Å": {"Ir–Si": 2.4, "Ir–Al": 2.49, "Sr–Ir": 3.21, "Sr–Al": 3.26}, "neighbours": {"Sr1": "4 Ir at 3.21 Å, 4 Si at 3.28 Å, 2 Al at 3.68 and 4.17 Å and 8 Sr (4 at 4.19 and 4 at 4.26 Å)", "Sr2": "4 Al at 3.26 Å, 4 Ir at 3.32 Å, 2 Si at 3.65 and 4.21 Å and 8 Sr (4 at 4.19 and 4 at 4.26 Å)", "Ir": "2 Si at 2.40 Å, 2 Al at 2.49 Å, 4 Ir at 3.01 Å and 4 Sr (2 at 3.21 and 2 at 3.32 Å)", "Al": "4 Ir at 2.49 Å and 4 Sr at 3.26 Å", "Si": "4 Ir at 2.40 Å and 4 Sr at 3.28 Å [1 more Sr at 3.65 Å]"}, "shortest_distances_of_other_pairs_Å": {"Al–Si": 3.84}, "lowest_mixture_of_other_formulas": [{"formula": "SrIrSi", "space_group": "P4/nmm", "share_of_atoms": 0.429, "formation_energy_eV_per_atom": -0.824, "structure_is_from": "OQMD"}, {"formula": "IrAl", "space_group": "Pm-3m", "share_of_atoms": 0.333, "formation_energy_eV_per_atom": -1.037, "structure_is_from": "the Materials Project"}, {"formula": "Sr6Ir", "space_group": "Pnma", "share_of_atoms": 0.167, "formation_energy_eV_per_atom": -0.158, "structure_is_from": "Alexandria"}, {"formula": "Sr2Si", "space_group": "Pnma", "share_of_atoms": 0.071, "formation_energy_eV_per_atom": -0.463, "structure_is_from": "the Materials Project"}], "energy_above_that_mixture_meV_per_atom": 27}, "structure": {"cell": {"a": 4.257, "c": 7.854}, "sites": [["Sr", "1a", 0, 0, 0], ["Sr", "1b", 0.5, 0.5, 0.3707], ["Ir", "2c", 0.5, 0, 0.6946], ["Al", "1a", 0, 0, 0.531], ["Si", "1b", 0.5, 0.5, 0.8352]], "relaxed_in": "r²SCAN", "before_relaxation": {"source": "a calculated one from the Open Quantum Materials Database", "space_group": "P4mm", "cell": {"a": 4.278, "c": 7.761}, "sites": [["Sr", "1a", 0, 0, 0], ["Sr", "1b", 0.5, 0.5, 0.3614], ["Ir", "2c", 0.5, 0, 0.6911], ["Al", "1a", 0, 0, 0.5215], ["Si", "1b", 0.5, 0.5, 0.8363]]}}, "notes_on_the_results": {"notes": ["No lower state came from starting with parallel or opposed spins. The first, coarse run had moments, which died in the relaxation."]}, "run_times": {"relaxation_and_ground_state": ["The learned potential PET-MAD, first guess at the structure, which DFT may not use (6 atoms): 19 s on 4 vCPUs (AMD EPYC).", "Our DFT code, r²SCAN single point, 11 runs: from 9 s (6 atoms, 64 k-points, spin-polarised) to 42 s (12 atoms, 108 k-points, spin-polarised, light settings) on 4 vCPUs (AMD EPYC), summing to 3.2 min.", "Our DFT code, r²SCAN single point (12 atoms, 108 k-points, spin-polarised, light settings): 23 s on 16 vCPUs (AMD EPYC).", "Our DFT code, r²SCAN relaxation (6 atoms, 294 k-points, spin-polarised, 5 steps): 15 s on 16 vCPUs (AMD EPYC).", "Our DFT code, r²SCAN single point with band energies (6 atoms, 300 k-points, bands at 160 k-points): 16 s on 4 vCPUs (AMD EPYC).", "Our DFT code, r²SCAN single point with density of states (6 atoms, 128 k-points, 1,024-point k-mesh for the density of states): 16 s on 4 vCPUs (AMD EPYC).", "Our DFT code, r²SCAN+SOC single point with density of states (6 atoms, 128 k-points, 1,024-point k-mesh for the density of states): 18 s on 16 vCPUs (AMD EPYC).", "Together these used 31 vCPU-minutes."]}}